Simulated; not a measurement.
{"formula": "RuS2", "space_group": "Pa-3", "property": "band gap under pressure", "method": {"name": "r²SCAN, from cells of slightly less and more volume with the shape and atoms relaxed, at 0 K", "program": "our DFT code", "known_error": "In our tests of r²SCAN on nine mostly stiff crystals without moments, the gap's dE/d ln V was on average 1.0 eV from the measured one and its dE/dP 7 meV per GPa, though a soft crystal's error per GPa can be many times that."}, "caution": "Some of these results are doubtful; see the notes after them.", "values": {"gap_slope_with_pressure_meV_per_GPa": -2.6, "gap_slope_with_log_volume_eV": 0.47, "least_direct_gap_slope_with_log_volume_eV": -0.14, "hydrostatic_bulk_modulus_GPa": 183}, "structure": {"cell": {"a": 5.632}, "sites": [["Ru", "4a", 0, 0, 0], ["S", "8c", 0.3878, 0.3878, 0.3878]], "relaxed_in": "r²SCAN", "starting_structure": "a measured one from the Crystallography Open Database"}, "ground_state": {"method": "r²SCAN", "program": "our DFT code", "energy_above_hull_meV_per_atom": 0, "band_gap_eV": 0.87, "magnetic_order": "none"}, "notes_on_the_results": {"notes": ["With 2% less and more volume (steps of 0.02 in ln V), and the shape and atoms relaxed, the pressure changes by +3.84 and −3.48 GPa, which is a bulk modulus of 183 GPa.", "The r²SCAN gap changes by −9 meV when squeezed and by +9 meV when stretched, so dE/d ln V is 0.47 eV and dE/dP is −2.6 meV per GPa.", "The least direct gap changes by +3 meV when squeezed and by −3 meV when stretched, so its dE/d ln V is −0.14 eV and its dE/dP is 0.8 meV per GPa.", "A slope of under 1 eV in the volume is within the method's error, so even its sign is unsure.", "The remaining notes are on the crystal's structure and ground state.", "An estimate puts this formula's other structure higher. It rests on a stored DFT result in ABINIT's r²SCAN, shifted by a fit to the scale of our DFT code's r²SCAN. Only the shift depends on a structure that a learned potential relaxed.", "At its size, the gap in r²SCAN is typically 20 to 40% too narrow, by our tests, and can be under half the real one."]}, "run_times": {"this_property": ["Our DFT code, r²SCAN relaxation in a fixed cell, 3 runs (12 atoms, 250 k-points, 3 steps): 7 to 8 s each on 16 vCPUs, summing to 22 s.", "Our DFT code, r²SCAN single point with band energies, 3 runs (12 atoms, 128 k-points): from 5 s (bands at 24 k-points) to 12 s (bands at 32 k-points) on 4 vCPUs (AMD EPYC), summing to 22 s.", "Together these used 7.3 vCPU-minutes."]}}